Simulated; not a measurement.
{"formula": "HfNb2Te2", "space_group": "I4/mmm", "property": "Bader charges", "method": {"name": "r²SCAN+rVV10, with Bader's analysis of the density", "program": "our DFT code", "known_error": "In our tests on over 100 crystals, our DFT code's and VASP's mean charges of an element differed by 0.01 e in the median, and by about 0.3 e at most, in perchlorates, where our DFT code's match a calculation with all the electrons."}, "notes": ["A Bader charge is not an oxidation state: in a salt it's usually smaller, and in an alloy it also counts how the atoms share the space.", "Our own script averages the atoms' charges, and gives any maximum of the density on a bond between two like atoms of a non-metal or metalloid to those atoms.", "Electrons between the atoms, as in an electride, count as an atom's unless the density has a maximum there.", "The values leave out spin–orbit coupling."], "values": {"mean_charges_e": {"Hf": 0.96, "Nb": 0.31, "Te": -0.79}, "mean_basin_volumes_Å3": {"Hf": 16.1, "Nb": 18.7, "Te": 30.7}}, "structure": {"cell": {"a": 3.54, "c": 18.328}, "sites": [["Hf", "2a", 0, 0, 0], ["Nb", "4e", 0, 0, 0.4104], ["Te", "4e", 0, 0, 0.1647]], "relaxed_in": "r²SCAN+rVV10", "starting_structure": "a calculated one from the Open Quantum Materials Database"}, "ground_state": {"method": "r²SCAN+rVV10", "program": "our DFT code", "energy_above_hull_meV_per_atom": 131, "magnetic_order": "none"}, "run_times": {"this_property": ["Our DFT code, r²SCAN+rVV10 single point with Bader charges (5 atoms, 800 k-points): 17 s on 4 vCPUs (AMD EPYC)."]}}